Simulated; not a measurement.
{"formula": "CeCu2P2", "space_group": "P-3m1", "property": "relaxed structure and formation energy", "method": {"name": "r²SCAN", "program": "dft", "known_error": "On compounds other than oxides and halides in our tests, it missed measured formation enthalpies by 0.06 eV per atom and volumes by 1.6% on average. Its competing phases and elements may have used any of our builds. Put on one zero, their energies agreed within 0.13 meV per atom in nine of ten, but about one magnetic run in fifty ended in another state."}, "notes": ["A learned potential took the relaxation's first steps, and DFT finished it. No distortion of lower symmetry was looked for, except any that an order of spins or orbitals brings, so the crystal may be unstable against one.", "The hull is built from a list of measured and predicted phases of these elements, in the same method. Most of those were relaxed by a learned potential and then loosely by DFT, which in a few left the potential's cell as it was.", "In our tests the cohesive energies of 22 transition metals missed by 0.4 eV per atom on average, and a compound carries its elements' errors in proportion.", "The formation energy is relative to fcc Ce, fcc Cu and black P (measured enthalpies usually start from red P or else from white P, which lies higher).", "r²SCAN leaves the 4f electron of trivalent Ce at the Fermi level, which can make an insulator a metal. A partly filled 4f shell has several states in r²SCAN, and a calculation can end in one that is up to 0.1 eV per atom above the lowest."], "caution": "Some of these results are doubtful; see the notes after them.", "structure": {"cell": {"a": 3.945, "c": 6.438}, "sites": [["Ce", "1a", 0, 0, 0], ["Cu", "2d", "1/3", "2/3", 0.3688], ["P", "2d", "1/3", "2/3", 0.7355]], "relaxed_in": "r²SCAN", "before_relaxation": {"source": "a calculated one from the Alexandria database", "space_group": "P-3m1", "cell": {"a": 3.963, "c": 6.437}, "sites": [["Ce", "1a", 0, 0, 0], ["Cu", "2d", "1/3", "2/3", 0.3663], ["P", "2d", "1/3", "2/3", 0.7371]]}}, "values": {"formation_energy_eV_per_atom": -0.861, "energy_above_hull_meV_per_atom": 13, "cohesive_energy_eV_per_atom": 4.57, "band_gap_eV": 0.36, "gap_is_direct": false, "least_direct_gap_eV": 0.53, "density_g_per_cm3": 6.3, "volume_Å3_per_atom": 17.36, "magnetic_order": "none", "dimensions_of_bonding": 3, "is_polar": false, "nearest_neighbours_Å": {"Cu–P": 2.36, "Ce–P": 2.84}, "neighbours": {"Ce": "6 P at 2.84 Å, 6 Cu at 3.29 Å and 6 Ce at 3.95 Å [CeP₆ octahedron]", "Cu": "4 P (1 at 2.36 and 3 at 2.37 Å), 3 Cu at 2.84 Å and 3 Ce at 3.29 Å [CuP₄ tetrahedron]", "P": "4 Cu (1 at 2.36 and 3 at 2.37 Å) and 3 Ce at 2.84 Å"}, "lowest_mixture_of_other_formulas": [{"formula": "Ce5Cu19P12", "space_group": "P-62m", "share_of_atoms": 0.6, "formation_energy_eV_per_atom": -0.602, "structure_is_from": "the Materials Project"}, {"formula": "CeCuP2", "space_group": "I4/mmm", "share_of_atoms": 0.333, "formation_energy_eV_per_atom": -0.991, "structure_is_by_analogy": true}, {"formula": "CeP", "space_group": "Fm-3m", "share_of_atoms": 0.067, "formation_energy_eV_per_atom": -1.767, "structure_is_from": "the Materials Project"}], "energy_above_that_mixture_meV_per_atom": -52}, "notes_on_the_results": {"notes": ["With a gap as narrow as this crystal's, r²SCAN can put the wrong valley lowest, as it does in Ge.", "Through its 6 P, Ce shares edges with 6 Ce and 6 Cu, and corners with 12 Cu. Through its 4 P, Cu shares edges with 3 Ce and 3 Cu, and corners with 6 Ce and 6 Cu (Cu–P–Cu 112°).", "The crystal lies 13 meV per atom above another structure of this formula, one from our own calculations in space group Pnma. That structure has a formation energy of −0.874 eV per atom and 16.8 Å³ per atom, and is listed with 20 atoms in its primitive cell. On its own mesh of k-points, that structure's gap is zero in r²SCAN (a full calculation may find another magnetic order, and a gap that differs by about 1 eV).", "The relaxed crystal is itself among the listed phases, one built by analogy with a form of ThCu₂P₂.", "No lower state came from starting with parallel or opposed spins.", "The band gap is indirect, from Γ to A. The least direct gap lies at Γ.", "In r²SCAN, a gap as narrow as this crystal's is often half the real one, or less.", "Its Ce comes out tetravalent, with no moment, which is doubtful in a compound without N, O, F or Cl: in our tests Ce was trivalent in all 30 such compounds that had a gap and a measured structure, though most of their formulas ask for that. So the real crystal, if it exists, may have moments on Ce, and then a narrower gap or none, whatever the method's usual error."]}, "run_times": {"relaxation_and_ground_state": ["The learned potential PET-MAD, first guess at the structure, which DFT may not use (5 atoms): 9 s on 4 vCPUs (AMD EPYC).", "r²SCAN single point, 10 runs: from 3 s (5 atoms, 196 k-points, light settings) to 18 s (10 atoms, 96 k-points, spin-polarised, light settings) on 4 vCPUs, summing to 83 s.", "r²SCAN single point, 2 runs (20 atoms, 48 k-points, spin-polarised, light settings): 8 to 12 s each on 16 vCPUs (AMD EPYC).", "r²SCAN relaxation (5 atoms, 243 k-points, 5 steps): 10 s on 4 vCPUs (Intel Xeon).", "r²SCAN single point with band energies, 3 runs (5 atoms, 288 k-points): from 4 s (bands at 44 k-points) to 7 s (bands at 190 k-points) on 4 vCPUs (AMD EPYC), summing to 15 s.", "Together these used 13 vCPU-minutes."]}}